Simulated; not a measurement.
{"property": "capture of carriers at a defect's level", "host": "wurtzite AlN", "formula": "AlN", "space_group": "P6_3mc", "defect": "Li on a site of Al next to Zn on a site of Al", "symbol": "Li_Al–Zn_Al", "level": "(-1/-2)", "series": ["Capture at the levels of Li_Al–Zn_Al in wurtzite AlN", "Capture at the (-1/-2) level of Li_Al in wurtzite AlN, alone and with a neighbouring defect", "Capture at the (-1/-2) level of Zn_Al in wurtzite AlN, alone and with a neighbouring defect"], "method": "Every value is calculated by DFT, and not measured, in our plane-wave PAW DFT code. Each is under its method's name: the screened hybrid HSE06; DD-r²SCAN, which is r²SCAN with a share of 1/ε∞ = 0.236 of unscreened exact exchange; the middle-range hybrid HISS; or plain r²SCAN, whose gap is too narrow. The cell has 160 sites, on r²SCAN's lattice, with one mean-value k-point and smooth cutoffs centred on 480 eV (HSE06 and HISS) and 510 eV (DD-r²SCAN and r²SCAN). Each charge's start came from a search of many sites, shapes and spins in r²SCAN and HSE06, on an earlier build. HSE06 relaxed those starts. To find two states that a downhill path joins, one charge's structure is then given the other charge and relaxed. Each method relaxed both states at those spins, and followed each along the line through the minima, with closed shells kept unpolarised. Lower electronic states were searched for at both minima's structures, and not at the other points. The points take a looser SCF tolerance than the default, which moved a test's energy by under 0.2 meV. Where the carrier leaves its orbital on the defect, the difference of the two curves is extended as a straight line. Levels have Kumagai and Oba's correction (Phys. Rev. B 89, 195205), and count from that method's own band edges. The ions beyond the cell are added, as a second vibration that a point charge displaces, to the relaxation energies, Huang–Rhys factors, light, barriers and cross-sections. Cross-sections follow Alkauskas, Yan and Van de Walle (Phys. Rev. B 90, 075202), on each method's anharmonic curves. All take HSE06's electron–phonon coupling with the bands within 26 meV of the edge, uncorrected for the cell's charge, and a point charge's Sommerfeld factor at HSE06's harmonic mean mass. That analysis is by our own code. There is no spin–orbit coupling, dispersion term, vibrational entropy or narrowing of the gap by vibrations.", "lab_check": {"result": "This kind missed most of the marks that were set before it was compared with measurements. Only its levels passed. The figures are HSE06's, mostly for Si, Ge and GaN, and no gate oxide or silicon nitride was checked.", "levels": "Passed in HSE06 and DD-r²SCAN, and missed in the other two. 55 of 57 were found, and missed by 0.13 eV on average (10% of the gap), and by up to 0.67. DD-r²SCAN's missed by 0.13, HISS's by 0.18 and r²SCAN's by 0.28. Differences within a host missed by 0.14 eV, which is 90% of their mean size, though those over 0.2 eV had the right sign in 93% of pairs. The only three in oxides (Ga₂O₃ and ZnO) were all about 0.4 eV too shallow (34 to 71% of their depth). HSE06's gaps of GaN and AlN are 8% too narrow, and the other hybrids' 5 to 16% too wide. Oxides' gaps may be further off.", "relaxation_energies": "Missed. 20 were too large by 0.17 eV on average (53% of the measured mean), as an offset and not a factor, and the other hybrids' were larger still. In GaN about 0.07 eV of that comes from how the measured ones are defined. Changes within a host were good to 28%, and those over 0.1 eV had the right sign in 96% of pairs. Ten phonon energies were 37% too low, largely as they leave out the ions beyond the cell.", "light": "Missed. All 16 energies were too low, by 0.45 eV on average (17%; DD-r²SCAN's missed by 12% and HISS's by 11%) and by up to 1.3 in ZnO, though changes over 0.2 eV within a host all had the right sign. Ten widths in GaN were within 11% on average, but their order was unreliable.", "cross_sections": "Missed badly. 30 of 44 got a value. The 16 that release under three times their relaxation energy were off by a median factor of 10, and by up to 10⁵. The other 14 were off by a median factor of about 6,000, and by up to 10¹⁰ or more, nearly all too low, as were all 7 at attractive centres.", "barriers": "Missed. The cross-sections' own had a value for only 11, which missed by 0.02 eV on average, or as much as their size. Of the 16 classical barriers on the curves, 8 were under 0.1 eV, and the rest were 0.12 to 2.3 eV. So a high barrier or a small cross-section here doesn't show that the real capture is slow."}, "known_error": "A random sample, of 69 levels of 25 defects, was repeated in HSE06 in a cell about twice as large, at one k-point. In gaps over 2 eV the levels moved by 0.3% of the gap on average, the relaxation energies by 1.5% of their mean and the barriers by 5% of theirs. In narrower gaps those were 1.3%, 7% and 27%, the last mostly in a few cases. Cross-sections typically moved under twofold, but at worst by over 10⁵ (in Ge). By the later, fuller set of those repeats, about one in nine distances between the minima, and one in seven Huang–Rhys factors, moved by 10% or more. Searching 26 crossings in all coordinates changed their barriers by about 20% of their mean, and lowered 5 by over 0.1 eV. In a small cell, VASP's HSE06 repeated 172 sums of the two relaxation energies to 0.3% of their mean in the wider gaps, and to 0.5% in the narrower. In one more it ended in another electronic state, and was 55% higher. A barrier that rests on an extended curve is rough. Searching 61 defects again, with three times the random moves, found a lower state at 7 of their 183 stable charges (4%).", "definitions": "Q is the mass-weighted distance along the straight line from the higher charge's minimum (x = 0) to the lower's (x = 1). A charge's relaxation energy is its energy at the other's structure above its own minimum. Its phonon energy is from the cell's curvature along Q about that minimum, and its Huang–Rhys factor counts the phonons in its relaxation. A barrier on the curves is the least classical energy at which the two states meet, with the carrier at its band's edge. Tunnelling or a crossing off the line can make a real activation energy far lower, and a repulsive centre's field adds to it. Marcus's is (released − λ)²/4λ, for the mean relaxation energy λ, where the two are within twofold. A capture is inverted if it releases more than the final charge's relaxation energy. Light's energies are vertical ones, between the level and that band's edge. They're given where they lie in the gap and both charges keep the carrier on the defect, and don't show that it glows. A width is at half height, for a Gaussian. It takes one vibration along the line for all those in the cell, and so is narrower than they would give wherever soft and stiff ones both take part. A cross-section is for direct capture by many phonons alone, into one final structure, and is the coefficient over √(3kT/m), with the density-of-states mass. It leaves out capture through excited or hydrogen-like states, other vibrations, Auger capture and light, so a real one can be far larger. The carrier is taken to be in its band, though many oxides trap holes by themselves. A host's atom between the sites, with an empty site beside it, has sometimes just swung aside by about 1 Å, with its bonds whole. A small v is a vacancy.", "notes_with_values_in_HSE06_unless_they_name_another_method": ["Some of these results are doubtful; see the notes after them."], "band_gap_eV": {"HSE06": 5.59, "DD-r²SCAN": 6.65, "HISS": 6.62, "r²SCAN": 4.91}, "level_above_valence_band_eV": {"HSE06": 1.65, "DD-r²SCAN": 2.19, "HISS": 2.13, "r²SCAN": 1.2}, "distance_between_the_minima_u½Å": {"HSE06": 1.23, "DD-r²SCAN": 1.26, "HISS": 1.3, "r²SCAN": 1.06}, "longest_move_of_an_atom_Å": {"HSE06": 0.16, "DD-r²SCAN": 0.16, "HISS": 0.18, "r²SCAN": 0.14}, "part_of_each_relaxation_energy_from_ions_beyond_the_cell_eV": 0.2, "states": [{"charge": -1, "net_spin_μB": 2, "structure_in_HSE06": "One Li lies on a 4-fold site of Al, with 4 N at 1.92 to 2.23 Å. One Zn lies on a 4-fold site of Al, with 4 N at 1.98 to 2.04 Å. Those two atoms are 3.21 Å apart.", "relaxation_energy_eV": {"HSE06": 0.73, "DD-r²SCAN": 0.87, "HISS": 0.95, "r²SCAN": 0.48}, "phonon_energy_meV": {"HSE06": 57, "DD-r²SCAN": 59, "HISS": 60, "r²SCAN": 53}, "Huang_Rhys_factor": {"HSE06": 11.0, "DD-r²SCAN": 13.0, "HISS": 14.0, "r²SCAN": 7.0}}, {"charge": -2, "net_spin_μB": 1, "structure_in_HSE06": "One Li lies on a 4-fold site of Al, with 4 N at 1.96 to 2.27 Å. One Zn lies on a 4-fold site of Al, with 4 N at 1.98 to 2.06 Å. Those two atoms are 3.18 Å apart.", "relaxation_energy_eV": {"HSE06": 0.89, "DD-r²SCAN": 0.96, "HISS": 1.03, "r²SCAN": 0.71}, "phonon_energy_meV": {"HSE06": 66, "DD-r²SCAN": 67, "HISS": 67, "r²SCAN": 67}, "Huang_Rhys_factor": {"HSE06": 12.0, "DD-r²SCAN": 13.0, "HISS": 14.0, "r²SCAN": 9.5}}], "electron_capture": {"reaction": "Li_Al–Zn_Al(-1) + e⁻ → Li_Al–Zn_Al(-2)", "centre": "repulsive", "energy_released_eV": {"HSE06": 3.95, "DD-r²SCAN": 4.45, "HISS": 4.49, "r²SCAN": 3.71}, "barrier_rests_on_an_extended_curve_in": "HSE06, DD-r²SCAN, HISS and r²SCAN", "barrier_on_the_curves_eV": {"DD-r²SCAN": "over 2.5", "HISS": "over 2.5", "r²SCAN": "over 2.5"}, "Marcus's_barrier_eV": {"HSE06": "over 2.5", "DD-r²SCAN": "over 2.5", "HISS": "over 2.5", "r²SCAN": "over 2.5"}, "emitted_light_eV": {"HSE06": 3.05, "DD-r²SCAN": 3.49, "HISS": 3.46, "r²SCAN": 3.0}, "its_width_at_0_K_eV": {"HSE06": 0.59, "DD-r²SCAN": 0.62, "HISS": 0.64, "r²SCAN": 0.52}, "absorbed_light_that_frees_the_carrier_eV": {"HSE06": 4.68, "DD-r²SCAN": 5.32, "HISS": 5.44, "r²SCAN": 4.19}, "doubts_on_the_cross_section": "In HSE06 the capture releases over three times its relaxation energy, where one vibration gives far too little, and other routes usually take over.", "direct_multiphonon_cross_section_at_300_K_cm²": {"HSE06": "under 1e-24", "DD-r²SCAN": "under 1e-24", "HISS": "under 1e-24", "r²SCAN": "under 1e-24"}, "in_HSE06": {"coupling_eV_per_u½Å": 0.0025, "coupling_taken_at": "Li_Al–Zn_Al(-2)", "Sommerfeld_factor_at_300_K": 0.0077}}, "hole_capture": {"reaction": "Li_Al–Zn_Al(-2) + h⁺ → Li_Al–Zn_Al(-1)", "centre": "attractive", "energy_released_eV": {"HSE06": 1.65, "DD-r²SCAN": 2.19, "HISS": 2.13, "r²SCAN": 1.2}, "barrier_rests_on_an_extended_curve_in": "HSE06, DD-r²SCAN, HISS and r²SCAN", "barrier_on_the_curves_eV": {"r²SCAN": "0.2 to 0.3, by where the extension begins"}, "Marcus's_barrier_eV": {"HSE06": 0.21, "DD-r²SCAN": 0.45, "HISS": 0.33, "r²SCAN": 0.15}, "emitted_light_eV": {"HSE06": 0.91, "DD-r²SCAN": 1.33, "HISS": 1.18, "r²SCAN": 0.72}, "its_width_at_0_K_eV": {"HSE06": 0.47, "DD-r²SCAN": 0.55, "HISS": 0.6}, "absorbed_light_that_frees_the_carrier_eV": {"HSE06": 2.54, "DD-r²SCAN": 3.16, "HISS": 3.16, "r²SCAN": 1.91}, "doubts_on_the_cross_section": "An attractive centre often captures much faster through its hydrogen-like states.", "direct_multiphonon_cross_section_at_300_K_cm²": {"HSE06": 3.5e-16, "DD-r²SCAN": 1.3e-17, "HISS": 1.8e-16}, "its_range_among_the_hybrids_in_decades": 1.4, "in_HSE06": {"coupling_eV_per_u½Å": 0.034, "coupling_taken_at": "Li_Al–Zn_Al(-1)", "Sommerfeld_factor_at_300_K": 32.0, "coefficient_at_300_K_cm³_per_s": 3.3e-09, "cross_section_cm²": {"150 K": 5.4e-16, "450 K": 3.9e-16}, "its_activation_energy_near_300_K_eV": 0.0}}, "agreement_between_methods": {"the_level_lies": {"in the gap's lower half": "HSE06, DD-r²SCAN, HISS and r²SCAN"}, "the_lower_barrier_on_the_curves_is": {"the hole's": "HSE06, DD-r²SCAN and HISS"}, "the_electron's_capture_is": {"inverted": "HSE06, DD-r²SCAN, HISS and r²SCAN"}, "the_hole's_capture_is": {"inverted": "HSE06, DD-r²SCAN, HISS and r²SCAN"}, "range_of_λ_among_the_hybrids_as_percent_of_its_mean": 19}, "atoms_in_HSE06": {"orbital_that_takes_the_carrier": "By Löwdin's projections at x = 0.5 and one k-point, which can make like atoms differ, it has 64% on N7 (mostly p), and 2% on the half of the atoms that is furthest from the defect.", "bonds_and_near_distances_that_change_most_Å_from_-1_to_-2": ["N7–Li1 2.234 → 1.959", "N3–Li1 2.153 → 2.272", "Al3–N7 1.907 → 1.827", "N7–Al1 1.898 → 1.824", "Al2–N7 1.898 → 1.824", "N1–Li1 1.922 → 1.982"], "columns": "atom | place at x = 0, in Å from the defect's middle | move to x = 1, in Å | moments at x = 0 and 1, in μB | Bader charges likewise", "nearest_atoms": ["Li1 | 0.84 0.49 -1.28 | -0.12 -0.07 -0.09 | 0.04 0.02 | 0.87 0.87", "Zn1 | -0.84 -0.49 1.28 | 0.00 0.00 -0.02 | 0.04 0.03 | 1.11 1.12", "N1 | 0.74 2.33 -1.80 | 0.01 0.01 0.00 | 0.04 0.03 | -2.42 -2.43", "N2 | 2.39 -0.53 -1.80 | 0.02 0.00 0.00 | 0.05 0.03 | -2.42 -2.43", "N3 | 0.84 0.48 0.88 | 0.01 0.00 0.03 | 0.66 0.66 | -1.70 -1.68", "N4 | -2.46 0.51 0.67 | 0.00 0.00 -0.01 | 0.00 0.00 | -2.32 -2.32", "N5 | -0.80 -2.39 0.67 | -0.01 0.00 -0.01 | 0.00 0.00 | -2.32 -2.32", "N6 | -0.79 -0.46 3.31 | 0.00 0.00 0.01 | 0.07 0.05 | -2.28 -2.31", "N7 | -1.02 -0.59 -1.87 | 0.10 0.05 0.05 | 0.68 0.00 | -1.81 -2.44", "Al1 | -2.42 0.48 -1.17 | 0.07 -0.06 -0.03 | 0.03 0.00 | 2.48 2.48", "Al2 | -0.79 -2.34 -1.17 | -0.02 0.09 -0.03 | 0.03 0.00 | 2.48 2.48", "Al3 | -0.80 -0.47 -3.76 | -0.01 0.00 0.12 | 0.03 0.00 | 2.48 2.48"]}, "curves_in_HSE06": {"columns": "x | Q in u½Å | the cell's energy in eV above its own minimum, of Li_Al–Zn_Al(-1) | of Li_Al–Zn_Al(-2). Brackets mark a point that the curve leaves out, as one charge's electrons are changing their state there or before it, and a dash one that wasn't obtained.", "points": ["-2.18 | -2.67 | 2.585 | –", "-1.58 | -1.94 | 1.390 | –", "-1.02 | -1.25 | 0.594 | –", "-0.49 | -0.60 | 0.140 | (1.188)", "0.00 | 0.00 | 0.000 | 0.694", "0.25 | 0.31 | 0.036 | 0.403", "0.50 | 0.61 | 0.143 | 0.184", "0.75 | 0.92 | 0.316 | 0.047", "1.00 | 1.23 | 0.535 | 0.000", "1.43 | 1.76 | (0.792) | 0.153", "1.85 | 2.27 | – | 0.621", "2.25 | 2.76 | – | 1.427", "2.64 | 3.24 | – | 2.636"]}, "host_crystal": {"primitive_cell_Å": ["3.1071 0.0000 0.0000", "-1.5536 2.6908 0.0000", "0.0000 0.0000 4.9789"], "supercell_matrix": [[-4, 0, 0], [1, -2, 2], [2, 5, 0]], "nearest_image_Å": 12.4, "means_over_directions_in_r²SCAN": {"optical_permittivity": 4.24, "static_permittivity": 8.23, "mean_longitudinal_optical_phonon_meV": 113}, "masses_of_one_band_and_valley_in_HSE06": {"electron": {"density_of_states": 0.3, "harmonic_mean": 0.3}, "hole": {"density_of_states": 1.6, "harmonic_mean": 0.64}}}, "notes_on_the_results": {"notes_with_values_in_HSE06_unless_they_name_another_method": ["In the search for starts this pair at -2 lay above its separated parts at every Fermi level, so there it isn't bound, and would last only while they can't move.", "In r²SCAN the carrier changes its orbital on the defect between the minima. The curves keep to one orbital, so barriers beyond that change are less sure."]}, "run_times": ["HSE06 relaxation and search for lower electronic states in our DFT code, 3 runs (160 atoms): 24 to 27 s each on one H100.", "HSE06 in our DFT code: both charges' relaxations, the points of both curves, and the searches for lower electronic states (160 atoms): 151 s on one H100.", "HSE06 relaxation of the perfect supercell, and band edges in the primitive cell, in our DFT code (160 atoms): 16 s on one H200.", "HSE06 electron–phonon couplings with the band edges in our DFT code (160 atoms): 118 s on one H100.", "DD-r²SCAN in our DFT code: both charges' relaxations, the points of both curves, and the searches for lower electronic states (160 atoms): 198 s on one H100.", "DD-r²SCAN relaxation of the perfect supercell, and band edges in the primitive cell, in our DFT code (160 atoms): 17 s on one H200.", "HISS in our DFT code: both charges' relaxations, the points of both curves, and the searches for lower electronic states (160 atoms): 211 s on one H100.", "HISS relaxation of the perfect supercell, and band edges in the primitive cell, in our DFT code (160 atoms): 34 s on one H200.", "r²SCAN in our DFT code: both charges' relaxations, the points of both curves, and the searches for lower electronic states (160 atoms): 691 s on 32 vCPUs (AMD EPYC 9755).", "r²SCAN relaxation of the perfect supercell, and band edges in the primitive cell, in our DFT code (160 atoms): 12 s on one H200."]}